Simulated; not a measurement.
{"formula": "CoAs3", "space_group": "Im-3", "property": "electronic permittivity and Born charges", "method": {"name": "HSE06 perturbation theory, with the ions held, on the structure from r²SCAN", "program": "dft", "known_error": "In our tests of HSE06 on 19 crystals without moments, the electronic permittivity was typically 2% from the measured one, and at worst 35% too low."}, "notes": ["The structure's stability wasn't tested in HSE06."], "caution": "Some of these results are doubtful; see the notes after them.", "structure": {"cell": {"a": 8.2}, "sites": [["Co", "8c", 0.25, 0.25, 0.25], ["As", "24g", 0, 0.1507, 0.3417]], "relaxed_in": "r²SCAN", "starting_structure": "a measured one from the Crystallography Open Database"}, "values": {"electronic_permittivity": null, "refractive_index": null, "principal_refractive_indices": null, "birefringence": null, "reflectance_below_the_gap": null, "electronic_polarisability_Å3_per_formula_unit": null, "electronic_permittivity_tensor": null, "born_charges_e": null}, "measured": ["The measured electronic permittivity is 26.25 (quoted by Veithen and Ghosez, arXiv:cond-mat/0406418, 2004)."], "ground_state": {"method": "r²SCAN", "program": "dft", "energy_above_hull_meV_per_atom": 0, "magnetic_order": "none"}, "notes_on_the_results": {"notes": ["The numbers that follow are only as calculated, and are too unsure to count as results. The response to a field didn't converge with the k-points of our usual mesh, and no finer one was run. The DFT code puts the error of ε∞ at 3.7.", "Electronic permittivity ε∞, with the ions held: 18.19. Well below the gap and above the vibrations, the mean gives a refractive index of 4.265.", "Born charges in e, as means over directions: Co −4.34, As +1.45 (principal values +0.78, +1.37 and +2.18).", "Where the gap without exact exchange is narrow or closed, as it is here, HSE06's electronic permittivity can be far off.", "The remaining notes are on the crystal's structure and ground state.", "In r²SCAN, a gap as narrow as this crystal's is often half the real one, or less."]}, "run_times": {"this_property": ["HSE06 single point (16 atoms, 3×3×3 k-mesh): 25 s on 16 vCPUs (AMD EPYC).", "HSE06 DFPT permittivity and Born charges with their ground state (16 atoms, 3×3×3 k-mesh, 8×8×8 k-mesh for the field's response in a reduced basis, 2×2×2 k-mesh for the exact exchange in that response): 14 min on 32 vCPUs (AMD EPYC).", "Together these used 7.5 vCPU-hours."]}}